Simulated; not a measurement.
{"formula": "Sc2MgPd4Al", "space_group": "P4/mmm", "property": "surface energy and work function", "of": {"face": "(0 0 1)", "terminations": ["2 Pd, with ScAl at 1.54 Å beneath it as cut", "ScMg, with 2 Pd at 1.65 Å beneath it as cut"]}, "method": {"name": "r²SCAN on a slab", "program": "dft", "known_error": "In our r²SCAN tests, work functions were 0.2 eV too low on average and up to 0.7 (37 faces of 16 crystals), and five elements' mean surface energies within 21% of measurement; compounds' are untested."}, "notes": ["The surface stress is rough: in our test on one face of a metal, it went from 0.8 to 1.9 N/m with the mesh and the thickness.", "The cut breaks 19.5 Mg–Pd (2.80 Å), 19.5 Sc–Pd (2.80 Å), 4.9 Sc–Al (3.19 Å) and 4.9 Sc–Mg (3.19 Å) bonds per nm², for the two new faces together.", "The slab's two sides differ, so its energy and stress are their means, and any pair of numbers is in the order of the terminations.", "The slab is bare and stoichiometric. A learned potential (PET-OMat) chose its cut and starting positions, from which r²SCAN relaxed it, with its middle held. A reconstruction may have been missed, and no other thickness was tried."], "structure": {"cell": {"a": 4.531, "c": 6.386}, "sites": [["Sc", "1a", 0, 0, 0], ["Sc", "1d", 0.5, 0.5, 0.5], ["Mg", "1b", 0, 0, 0.5], ["Pd", "4i", 0, 0.5, 0.2416], ["Al", "1c", 0.5, 0.5, 0]], "relaxed_in": "r²SCAN", "starting_structure": "a calculated one from the Open Quantum Materials Database", "slab": {"atoms": 16, "thickness_A": 12.8, "surface_cell": {"a": 4.53, "b": 4.53, "gamma": 90.0}}}, "values": {"mean_surface_energy_J_per_m2": 1.66, "work_function_eV": [4.59, 3.51], "mean_tensile_surface_stress_averaged_over_directions_N_per_m": 1.7, "outer_atoms_move_out_from_slab_middle_A": [{"Pd": -0.09}, {"Sc": -0.12, "Mg": -0.01}]}, "ground_state": {"method": "r²SCAN", "program": "dft", "energy_above_hull_meV_per_atom": 3, "magnetic_order": "none"}, "notes_on_the_results": {"notes": ["Another cut of this face gives 1.69 J/m², as the mean of its two sides.", "Another cut of this face gives 1.7 J/m²."]}, "run_times": {"this_property": ["The learned potential PET-OMat, first guess at the structure, which DFT may not use (8 atoms): 15 s on 4 vCPUs (AMD EPYC).", "The learned potential PET-OMat, screening and relaxations of candidate slabs, 4 runs (at most 112 atoms): from 24 s (1 face) to 2.6 min (13 faces) on 16 vCPUs (AMD EPYC), summing to 4.1 min.", "r²SCAN relaxation in a fixed cell, 7 runs (cell with vacuum): from 16 s (16 atoms, 64 k-points, 4 steps) to 2.6 min (48 atoms, 20 k-points, 5 steps) on 16 vCPUs, summing to 7.7 min.", "r²SCAN single point, 9 runs: from 8 s (16 atoms, 891 k-points) to 84 s (48 atoms, 42 k-points, cell with vacuum) on 16 vCPUs, summing to 6.5 min.", "r²SCAN single point, 4 runs: from 37 s (8 atoms, 1,584 k-points) to 86 s (8 atoms, 1,512 k-points) on 4 vCPUs (Intel Xeon), summing to 4.4 min.", "Together these used 5.2 vCPU-hours.", "These runs were for 7 cuts of its faces together."]}}